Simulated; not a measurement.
{"formula": "Ag6(AsF6)F6", "space_group": "R-3", "property": "magnetic ground state among collinear orders", "method": {"name": "r²SCAN", "program": "dft", "known_error": "On oxides and halides that come out as metals without a U in our tests, it told rightly whether a magnet has a net moment or is an antiferromagnet in 25 of 44, and gave moments to 32 of 38 that have no magnetic order. Its competing phases and elements may have used one too. Put on one zero, their energies agreed within 0.13 meV per atom in nine of ten, but about one magnetic run in fifty ended in another state."}, "notes": ["The moments are spins alone, and a site's is that within a sphere whose radius is about 0.4 of its atom's shortest bond.", "A label such as F1 counts that element's sites, in the structure's order.", "Without a U, r²SCAN can turn an insulating oxide or halide with moments into a metal.", "r²SCAN can give a metal moments that are too large, or that the real one lacks, and can choose the wrong order."], "caution": "Some of these results are doubtful; see the notes after them.", "structure": {"cell": {"a": 10.173, "c": 9.873}, "sites": [["Ag", "18f", 0.0333, 0.2406, 0.6414], ["As", "3a", 0, 0, 0], ["F", "18f", 0.0171, 0.2323, 0.3939], ["F", "18f", 0.0594, 0.1603, 0.8982]], "relaxed_in": "r²SCAN", "starting_structure": "a calculated one from the Open Quantum Materials Database"}, "values": {"magnetic_order": "ferromagnetic", "kind_of_order_is_decided_in_this_method": false, "net_moment_μB_per_formula_unit": 1.0, "magnetisation_T": 0.04, "site_moments_μB": {"Ag": 0.11, "F1": 0.05}, "spin_polarisation_at_fermi_level_percent": -92, "whole_band_gap_of_the_insulating_spin_eV": 1.45, "list_of_orders": [{"order": "parallel spins", "energy_meV_per_magnetic_atom": 0}, {"order": "no moments", "energy_meV_per_magnetic_atom": 5.4}]}, "ground_state": {"method": "r²SCAN", "program": "dft", "energy_above_hull_meV_per_atom": 32}, "notes_on_the_results": {"notes": ["By their coarse meshes of k-points, the list's energies can be several meV off.", "The polarisation is averaged over about 0.1 eV, and is negative since it favours the minority spin.", "The magnetic order is undecided, since a rougher run with opposed spins, which are slight within the atomic spheres, ended near or below parallel spins and wasn't followed up. The values are for the lowest of the other states.", "No state is clearly lower than this one, of those found from seven collinear starts. The list's distances and energies, per Ag, are from rougher runs with fewer k-points, on the structure relaxed from parallel spins. With the two compared states relaxed and with the full k-points, the best other state lies 5.2 meV per Ag higher. One rougher run, whose opposed spins are slight within the atomic spheres, ended 2.4 meV per Ag above parallel spins, and isn't counted among the other states. So their lead may be smaller.", "The ground state's Fermi level lies about 0.2 eV below a gap of about 1.2 eV, with 1 hole between them for every 19 atoms. It is a half-metal, with its gap in the majority spin. The polarisation's average reaches an edge of that gap, so the polarisation isn't a half-metal's 100% in the other spin, and the crystal may only be near one."]}}